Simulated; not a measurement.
{"formula": "Mg4ZnSe5", "space_group": "R3m", "property": "point defect", "of": {"defect": "Mg on Zn's site"}, "method": {"name": "DD-RSH-CAM supercell at one k-point, with the atoms held where r²SCAN+rVV10 left them after a search in PBEsol, and corrected for its size", "program": "VASP 6.6.1, with our DFT code for the band gap and the permittivities, and pydefect 0.10.1 for the correction", "known_error": "This sort of defect wasn't checked systematically, but donors' levels deeper than 0.1 eV were 0.4 eV from measured ones on average, and anion vacancies' 0.2 eV."}, "notes": ["Charges from +2 to −2 were calculated, in a supercell of 70 atoms whose images lie 11.0 Å apart. There, at one mean-value k-point, away from Γ, VASP relaxed 17 defect structures with PBEsol, and then, with r²SCAN+rVV10, the best at each charge that the defect held. A relaxation stops, often at its first step in the second functional, once it is predicted to gain under 4 meV more in the first or 8 meV in the second, and that gain is counted. One that runs out of steps may have up to 50 meV left. The size correction (after Kumagai and Oba) uses a static permittivity of 7.0 to 7.3 by axis.", "VASP then ran DD-RSH-CAM on four of the defect's structures and on the perfect cell, with the atoms held. Those are the states that were stable in r²SCAN or might become so, and the hybrid hasn't tested any other charge. The valence-band top is the perfect cell's highest level, moved by r²SCAN's step from its k-point to the true top, and the gap of 4.0 eV is DD-RSH-CAM's by our DFT code. DD-RSH-CAM's share of exact exchange falls from 100% at short range to 22% at long range, which is the inverse of the crystal's electronic permittivity, and is half way between at 0.4 Å.", "An electron that might trap itself beside it wasn't sought. This Mg has no valence electron left to give once the defect's charge is 0, so at +2 the further holes are on the host's atoms. Only the nearest neighbours are listed, so longer bonds may be left out.", "The remaining notes are on the crystal's structure and ground state.", "The gap in r²SCAN+rVV10 is typically 20 to 30% too narrow, by our tests."], "structure": {"cell": {"a": 4.146, "c": 50.966}, "sites": [["Mg", "3a", 0, 0, 0], ["Mg", "3a", 0, 0, 0.1979], ["Mg", "3a", 0, 0, 0.4011], ["Mg", "3a", 0, 0, 0.5989], ["Zn", "3a", 0, 0, 0.7994], ["Se", "3a", 0, 0, 0.1475], ["Se", "3a", 0, 0, 0.3508], ["Se", "3a", 0, 0, 0.5486], ["Se", "3a", 0, 0, 0.7514], ["Se", "3a", 0, 0, 0.9497]], "relaxed_in": "r²SCAN+rVV10", "starting_structure": "a calculated one from the Alexandria database"}, "values": {"host_band_gap_eV": 4.01, "stable_charges": [2, 0], "transition_levels": [{"charges": "+2/0", "above_valence_band_eV": 0.32, "below_conduction_band_eV": 3.69}]}, "ground_state": {"method": "r²SCAN+rVV10", "program": "our DFT code", "energy_above_hull_meV_per_atom": 30, "magnetic_order": "none"}, "notes_on_the_results": {"notes": ["As the Fermi level rises through the gap, the defect's charge goes from +2 to 0. (+2/0) lies 0.32 eV above the valence-band top and 3.69 eV below the conduction-band bottom. It takes more than one electron at once (negative U), and there the charge +1 lies 0.19 eV higher. No negative state was found to be stable in the gap.", "Counting from the valence-band top, the study from r²SCAN+rVV10's energies, in HSE06's gap of 3.0 eV, has no level in the gap.", "At a charge of 0, it has 4 Se at 2.55 to 2.61 Å, where Zn had 4 Se at 2.45 to 2.51 Å. At a charge of +2, it has 4 Se at 2.49 to 2.71 Å, where Zn had 4 Se at 2.45 to 2.51 Å, and lies 0.5 Å off the site, and one Se atom has moved 1.0 Å off its site, and two Se have formed a bond of 2.43 Å."]}, "run_times": {"this_property": ["Our DFT code, r²SCAN DFPT permittivity and Born charges with their ground state (10 atoms, 100 k-points, further k-points of its own for the field's response): 2.4 min on 4 vCPUs (Intel Xeon Platinum 8488C).", "Our DFT code, RPA@r²SCAN dielectric matrix at one q-point with its ground state (10 atoms, 4 k-points, 1,055 empty bands, 150 eV screening cutoff): 13 s on 16 vCPUs (AMD EPYC).", "Our DFT code, DD-RSH-CAM single point (10 atoms, 49 k-points): 35 s on 16 vCPUs (AMD EPYC).", "Our DFT code, r²SCAN single point, 2 runs (10 atoms): 6 s (49 k-points) and 10 s (196 k-points) on 4 vCPUs (AMD EPYC 9R45).", "Our DFT code, r²SCAN single point with band energies, 3 runs (10 atoms): from 6 s (49 k-points, bands at 3 k-points) to 13 s (49 k-points, bands at 28 k-points) on 4 vCPUs, summing to 28 s.", "Our DFT code, HSE06 single point (10 atoms, 49 k-points): 31 s on 16 vCPUs (Intel Xeon).", "Our DFT code, r²SCAN DFPT Γ-point phonons, permittivity and Born charges with their ground state (10 atoms, 100 k-points, further k-points of its own for the field's response): 3.6 min on 4 vCPUs (Intel Xeon).", "pydefect, finite-size charge corrections, 25 runs: 2 to 3 s each on 4 vCPUs (AMD EPYC), summing to 54 s.", "Its runs, timed or not, include those on the perfect crystal, and the semilocal search for the defect's structures."]}}